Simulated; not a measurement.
{"what": "The least recoil energy that knocks TiCl₃ off a surface, as in sputtering and in the ion step of plasma atomic layer etching", "surface": "bare TiN(100), then modified (added Cl: 12 in the cell, or 16.8 per nm²)", "kick": "It's given to the group TiCl₃, led by its Ti, along the outward normal. All its atoms get the same velocity, whereas a real collision usually hits one. Of a recoil of the Ti alone, only 31% would be the motion of the group as a whole, so its threshold could be quite different.", "series": "Other records change the material, its ending, the modifier, its coverage, the kicked atoms or the angle.", "method": "Born–Oppenheimer molecular dynamics in plane-wave PAW DFT, with r²SCAN in VASP, a cutoff of 400 eV and no dipole correction. It has a shifted 2×2 mesh, Gaussian smearing of 0.2 eV, whose free energy it follows, and the PAW files Cl, N and Ti_pv.", "search": "The kicked atoms are given one common velocity, and the rest start still, at 0 K. Velocity Verlet moves them on VASP's forces, with no thermostat and a time step that keeps each move under about 0.1 Å. As bonds stretch, the electrons are solved again from spin-polarised starts, and a lower state is taken. A trial near the threshold then goes back to about where that state became the lower. The energy that it still gains is added to the outward motion of the kicked atoms and their ligands. A trial ends once the leading atom has turned back, or has come clear, with whatever it carries, by 2.5 Å more than the covalent radii's sum and at least 4 Å, or by 0.8 Å less once it's over the whole slab and pulled by under 0.2 eV/Å. One that does neither in 1.6 ps or 700 steps, or that nears the slab's next image, counts as not leaving. One that is clear counts as leaving if it has energy to spare. That is its kinetic energy along the normal, less the binding that remains and the numerical drift of the total energy, of which a hot molecule, or one with atoms that weren't kicked, is charged only its rise's share. The binding comes from the slab and the fragment calculated apart, each neutral and as it stands. Kicks are tried until one that takes it off and one that doesn't lie within 6%. That assumes that a stronger kick never does less, which can fail where the atom runs into others or can take them with it. Where that seemed likely, a weaker kick was tried too.", "limits": "This is one site and one direction, and counts only the first flight. What leaves is taken to be neutral, and the electrons stay in their lowest state that was found. Their total spin is free to change, which a real flight may be too quick for, and would then cost more. There are no vibrations, which would spread the threshold, and no spin–orbit coupling, which would lower it for a heavy open-shell atom. It isn't the ion energy at which sputtering begins, since an ion passes on only part of its energy, and that has to be turned outwards.", "check_against_measurements": "Three thresholds in r²SCAN were checked against electron-beam damage. A threshold's largest part is the energy to free an atom, which was checked by 24 elements' cohesive energies, without zero-point or spin–orbit terms. In r²SCAN those are a mean of 0.36 eV (6%) off, and the differences between elements 0.51 eV (25%), of which 94% have the right sign. The three thresholds meet the marks that were set beforehand, and those differences miss theirs, of 20%. Neither check has a surface of this sort, so it's unchecked.", "slab": "Ti₃₂Cl₁₂N₃₂, over 71 Å². The slab was cut from the bulk crystal, with 4 atomic layers. The lowest 2 are held at the bulk's places. The modified layer is the lowest, in r²SCAN+rVV10 in our DFT code, of those that learned potentials proposed after 13,247 trial structures. A plasma leaves a layer that is less ordered, and often thicker. Its lattice is r²SCAN+rVV10's, from our DFT code. Its free atoms were relaxed in r²SCAN in VASP, to a largest force of 0.03 eV/Å.", "threshold_in_r²SCAN": {"eV": 2.53, "between_eV": [2.526, 2.662], "found": "where the spare energy vanishes, by interpolation", "the_Ti_leaves_just_above_it_as": "TiCl₃", "ratio_to_the_frozen_removal_energy": 0.89}, "the_kicked_atoms": {"about": "In r²SCAN, before the kick. Bonds are judged by distance, up to 1.25 times the covalent radii's sum, but none is counted between a compound's cations, and only one for an H on a non-metal. Bader's charges scatter by about 0.1 e between like atoms.", "kicked_mass_Da": 154.2, "depth_of_the_Ti_under_the_highest_atom_Å": 1.69, "bonds_to_the_rest_Å": {"Ti–Cl": [2.49, 2.51, 2.71]}, "bonds_within_the_group_Å": {"Ti–Cl": [2.19, 2.19, 2.2]}, "Bader_charges_e": {"the_kicked_Ti": 1.98, "the_whole_group": 0.6, "mean_of_the_atoms_that_hold_it": {"Cl": -0.59}}}, "frozen_removal_energy": {"about": "The energy to take the kicked atoms far away with every atom frozen, theirs and the slab's, as single points on the r²SCAN structure. The slab and the free atoms are each neutral, and each the lowest that a few starting spins led to. The other methods start from r²SCAN's electronic states, and only rVV10 has long-range dispersion. Nothing relaxes, so it's more than a desorption energy.", "eV": {"r²SCAN": 2.85, "r²SCAN+rVV10": 3.38, "PBEsol": 3.08, "RPBE": 1.72}, "the_methods": "agree that it costs energy", "spread_eV": 1.66, "spread_%_of_r²SCAN's": 58.2, "moments_in_r²SCAN_μB": {"free TiCl₃": 1, "the slab that is left": 0.0}}, "trials_in_r²SCAN": [{"kick_eV": 2.3, "outcome": "the Ti turned back", "after_fs": 219, "steps_calculated": 79, "highest_rise_of_the_group's_centre_Å": 1.35, "drift_of_the_total_energy_%_of_the_kick": -1.4}, {"kick_eV": 2.457, "outcome": "TiCl₃ comes clear, but would fall back", "after_fs": 1150, "steps_calculated": 418, "highest_rise_of_the_group's_centre_Å": 4.4, "kinetic_energy_along_the_normal_eV": 0.04, "binding_that_remains_eV": 0.1, "spare_eV": -0.01, "gained_by_changes_of_spin_state_eV": 0.08, "drift_of_the_total_energy_%_of_the_kick": -2.1}, {"kick_eV": 2.526, "outcome": "TiCl₃ comes clear, but would fall back", "after_fs": 471, "steps_calculated": 169, "highest_rise_of_the_group's_centre_Å": 2.88, "kinetic_energy_along_the_normal_eV": 0.15, "binding_that_remains_eV": 0.19, "spare_eV": -0.01, "gained_by_changes_of_spin_state_eV": 0.05, "drift_of_the_total_energy_%_of_the_kick": -1.3}, {"kick_eV": 2.662, "outcome": "TiCl₃ leaves", "after_fs": 367, "steps_calculated": 134, "highest_rise_of_the_group's_centre_Å": 2.69, "binding_that_remains_eV": 0.09, "spare_eV": 0.24, "drift_of_the_total_energy_%_of_the_kick": -4.0}, {"kick_eV": 4.29, "outcome": "TiCl₃ leaves", "after_fs": 176, "steps_calculated": 64, "highest_rise_of_the_group's_centre_Å": 2.98, "kinetic_energy_along_the_normal_eV": 1.72, "binding_that_remains_eV": 0.07, "spare_eV": 1.69, "gained_by_changes_of_spin_state_eV": 0.08, "drift_of_the_total_energy_%_of_the_kick": -1.0}], "the_slowest_flight_that_left": {"about": "In r²SCAN, after the kick of 2.662 eV. The rise, the kinetic energy and the pull are along the normal, for the centre of mass of the kicked atoms with any ligands that hung on them, less any that have broken away. Their moment is that within the PAW spheres, which hold only part of it.", "columns": ["fs", "rise_Å", "kinetic_energy_eV", "the_cell's_potential_energy_eV", "pull_back_eV_per_Å", "moment_μB"], "rows": [[30.45, 0.53, 1.95, 0.63, 2.05, 0.0], [66.94, 1.01, 0.96, 1.41, 1.94, 0.0], [131.5, 1.51, 0.25, 1.89, 0.72, 0.55], [235.36, 2.01, 0.19, 1.7, -0.09, 0.77], [330.79, 2.5, 1.97, 0.02, 0.76]], "hardest_pull_eV_per_Å": 2.11, "at_a_rise_of_Å": 0.61, "as_TiCl₃_comes_clear": {"angle_from_the_normal_deg": 30, "kinetic_energy_of_its_sideways_motion_eV": 0.07, "kinetic_energy_of_its_rotation_and_vibration_eV": 0.2, "kinetic_energy_of_the_slab_eV": 0.35, "largest_move_of_an_atom_of_the_slab_Å": 0.34}}, "tests_of_the_method": {"The frozen removal energy in r²SCAN on a shifted 4×4 mesh": {"eV": 2.9, "difference_eV": 0.05, "difference_%": 1.9}}, "structure": {"about": "In Å, with atoms counted from 0.", "cell": [[8.449, 0.0, 0.0], [0.0, 8.449, 0.0], [0.0, 0.0, 26.1]], "symbols": ["Ti", "Ti", "Ti", "Ti", "Ti", "Ti", "Ti", "Ti", "N", "N", "N", "N", "N", "N", "N", "N", "Ti", "Ti", "Ti", "Ti", "Ti", "Ti", "Ti", "Ti", "N", "N", "N", "N", "N", "N", "N", "N", "Ti", "Ti", "Ti", "Ti", "Ti", "Ti", "Ti", "Ti", "N", "N", "N", "N", "N", "N", "N", "N", "Ti", "Ti", "Ti", "Ti", "Ti", "Ti", "Ti", "Ti", "N", "N", "N", "N", "N", "N", "N", "N", "Cl", "Cl", "Cl", "Cl", "Cl", "Cl", "Cl", "Cl", "Cl", "Cl", "Cl", "Cl"], "positions": [[2.112, 4.224, 2.0], [4.224, 6.336, 2.0], [2.112, 0.0, 2.0], [4.224, 2.112, 2.0], [6.336, 4.224, 2.0], [0.0, 6.336, 2.0], [6.336, 0.0, 2.0], [0.0, 2.112, 2.0], [4.224, 4.224, 2.0], [6.336, 6.336, 2.0], [4.224, 0.0, 2.0], [6.336, 2.112, 2.0], [0.0, 4.224, 2.0], [2.112, 6.336, 2.0], [0.0, 0.0, 2.0], [2.112, 2.112, 2.0], [4.224, 4.224, 4.112], [6.336, 6.336, 4.112], [4.224, 0.0, 4.112], [6.336, 2.112, 4.112], [0.0, 4.224, 4.112], [2.112, 6.336, 4.112], [0.0, 0.0, 4.112], [2.112, 2.112, 4.112], [6.336, 4.224, 4.112], [0.0, 6.336, 4.112], [6.336, 0.0, 4.112], [0.0, 2.112, 4.112], [2.112, 4.224, 4.112], [4.224, 6.336, 4.112], [2.112, 0.0, 4.112], [4.224, 2.112, 4.112], [6.305, 4.196, 6.44], [-0.013, 6.331, 6.344], [6.344, 0.023, 6.357], [-0.034, 2.113, 6.356], [2.13, 4.224, 6.328], [4.231, 6.308, 6.34], [2.111, 0.005, 6.335], [4.258, 2.145, 6.392], [-0.018, 4.218, 6.278], [2.112, 6.336, 6.3], [0.002, 0.0, 6.293], [2.114, 2.119, 6.264], [4.221, 4.229, 6.189], [6.329, 6.326, 6.279], [4.232, 0.007, 6.276], [6.339, 2.112, 6.193], [-0.088, 4.124, 8.553], [2.15, 6.266, 8.501], [-0.021, 0.032, 8.609], [2.178, 2.248, 8.494], [-3.207, 7.705, 12.77], [6.183, 6.286, 8.552], [4.311, 0.094, 8.494], [1.579, 4.055, 12.514], [1.947, 4.234, 8.281], [4.214, 6.495, 8.296], [2.099, -0.024, 8.359], [4.086, 1.984, 8.225], [6.468, 4.377, 8.279], [0.035, 6.357, 8.359], [6.357, -0.166, 8.284], [0.148, 2.106, 8.292], [3.636, 4.082, 13.282], [0.684, 5.74, 13.593], [-5.231, 7.981, 13.51], [-2.489, 6.201, 14.205], [0.794, 2.412, 13.728], [-0.332, 3.927, 10.898], [-2.569, 6.105, 10.975], [-0.095, 8.572, 10.814], [2.427, 2.454, 10.809], [-2.152, 9.431, 13.573], [4.775, 0.563, 10.781], [2.356, -2.448, 10.797]], "held_atoms": [0, 1, 2, 3, 4, 5, 6, 7, 8, 9, 10, 11, 12, 13, 14, 15, 16, 17, 18, 19, 20, 21, 22, 23, 24, 25, 26, 27, 28, 29, 30, 31], "kicked_atoms": [55, 64, 65, 68], "direction_of_the_kick": [0, 0, 1], "moves_of_over_0.2_Å_by_the_end_of_the_trial_at_2.662_eV": {"Ti 55": [0.23, -0.81, 3.54], "Cl 64": [0.13, -1.39, 1.96], "Cl 65": [0.41, -0.44, 2.12], "Cl 67": [-0.02, -0.3, -0.15], "Cl 68": [-0.41, -0.77, 2.86], "Cl 73": [0.21, -0.26, 0.04], "Cl 74": [-0.17, -0.1, 0.08]}}, "run_times": ["r²SCAN relaxation in VASP (76 atoms): 2,236 s on 32 vCPUs (Intel Xeon).", "single point in VASP (r²SCAN), 8 runs (72 to 76 atoms): 311 to 1,131 s each on 32 vCPUs (AMD EPYC, Intel Xeon).", "single points of a free atom or molecule in VASP, in several spin states (r²SCAN), 5 runs (4 atoms): 142 to 237 s each on 16 vCPUs (AMD EPYC, Intel Xeon).", "a leg of a r²SCAN trajectory in VASP, 19 runs (76 atoms): 1,847 to 7,664 s each on 32 vCPUs (AMD EPYC, Intel Xeon).", "single points in VASP (r²SCAN, r²SCAN+rVV10, PBEsol, RPBE), 2 runs (72 to 76 atoms): 358 to 577 s each on 32 vCPUs (AMD EPYC).", "single points of a free atom or molecule in VASP, in several spin states (r²SCAN, r²SCAN+rVV10, PBEsol, RPBE) (4 atoms): 290 s on 16 vCPUs (AMD EPYC).", "r²SCAN single point in VASP, with Bader's charges by critic2 (76 atoms): 238 s on 32 vCPUs (AMD EPYC)."]}